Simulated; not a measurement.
{"formula": "NaCo2InF8", "space_group": "Cmmm", "property": "electric field gradients and quadrupole couplings", "method": {"name": "r²SCAN+U (U = 2.3 eV on Co)", "program": "dft", "known_error": "In our tests on 74 crystals, none a known magnet or with a U, 83 quadrupole couplings lay typically 10% from the measured ones, but small ones can be far off, and in four salts with nearly degenerate d orbitals Fe's Mössbauer splittings were mostly 1.6 to 3 times too large."}, "notes": ["The gradients are for atoms at rest. Vzz is the tensor's principal value of largest size. A coupling is the size of eQVzz/h, for the isotope's tabulated quadrupole moment Q (Stone, IAEA, INDC(NDS)-0833, 2021). A site's number counts its element's sites in the structure's order.", "Spin–orbit coupling is left out, which can move the gradients at and beside In. In our tests it moved some heavy elements' by next to nothing, and Bi's in Bi₂Se₃ by over half.", "The gradients are those of the magnetic state, whose order, uneven filling of the orbitals or slight distortion can give a site a gradient or an asymmetry that the structure's symmetry forbids. Where it makes a site's atoms differ, the largest is given. An NQR line leaves out the hyperfine field of that order, which would split it.", "The remaining notes are on the crystal's structure and ground state.", "In our tests on five chlorides and bromides, the gap in r²SCAN with a U was up to 1.5 eV too narrow. We have tested no fluoride, whose gap may be several eV too narrow.", "r²SCAN+U can choose the wrong magnetic order, or give one to a crystal that really has none."], "caution": "Some of these results are doubtful; see the notes after them.", "values": {"sites": {"Na": {"Vzz_1e21_V_per_m2": -0.9, "asymmetry": 0.44, "isotope": "23Na", "quadrupole_coupling_size_MHz": 2.27, "highest_NQR_line_MHz": 1.17}, "Co": {"Vzz_1e21_V_per_m2": -9.41, "asymmetry": 0.07, "isotope": "59Co", "quadrupole_coupling_size_MHz": 95.6, "highest_NQR_line_MHz": 20.5}, "In": {"Vzz_1e21_V_per_m2": 5.03, "asymmetry": 0.39, "Vzz_axis": "along b (towards a neighbouring F)", "isotope": "115In", "quadrupole_coupling_size_MHz": 93.9, "highest_NQR_line_MHz": 15.5}, "F1": {"Vzz_1e21_V_per_m2": 6.37, "asymmetry": 0.88}, "F2": {"Vzz_1e21_V_per_m2": -8.01, "asymmetry": 0.72}, "F3": {"Vzz_1e21_V_per_m2": 9.98, "asymmetry": 0.24}}}, "structure": {"cell": {"a": 6.861, "b": 6.886, "c": 6.52}, "sites": [["Na", "2a", 0, 0, 0], ["Co", "4l", 0, 0.5, 0.2423], ["In", "2d", 0, 0, 0.5], ["F", "4i", 0, 0.3178, 0], ["F", "4j", 0, 0.3085, 0.5], ["F", "8o", 0.2051, 0, 0.268]], "relaxed_in": "r²SCAN+U (U = 2.3 eV on Co)", "starting_structure": "a calculated one from the Alexandria database"}, "ground_state": {"method": "r²SCAN+U", "program": "dft", "energy_above_hull_meV_per_atom": 23, "magnetic_order": "antiferromagnetic"}, "notes_on_the_results": {"notes": ["By Löwdin's projections, In's p orbital along the axis of Vzz holds 0.33 electrons, and the two across it 0.33 each on average. These counts move charge from anions to cations, so they compare only between sites with like neighbours, and to about 0.03 electron. In our tests an imbalance of under 0.2 electron followed the gradient poorly.", "Where the asymmetry is near 1, Vzz's sign and axis say little.", "The remaining notes are on the crystal's structure and ground state.", "The electrons with a U may settle in several states, and this is the lowest that a search found in this cell."]}, "run_times": {"this_property": ["r²SCAN+U single point with electric field gradients (12 atoms, 256 k-points, spin-polarised): 2.3 min on 4 vCPUs (Intel Xeon).", "r²SCAN+U single point (12 atoms, 256 k-points, spin-polarised): 1.9 min on 4 vCPUs (Intel Xeon).", "Together these used 17 vCPU-minutes."]}}